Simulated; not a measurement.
{"formula": "HgCdSeS", "space_group": "R3m", "property": "point defect", "of": {"defect": "Hg on Cd's site"}, "method": {"name": "HSE06 supercell at one k-point, with the atoms held where r²SCAN+rVV10 left them after a search in PBEsol, and corrected for its size", "program": "VASP 6.6.1, with our DFT code for the band gap and the permittivities, and pydefect 0.10.1 for the correction"}, "notes": ["An electron that might trap itself beside it wasn't sought. Only the nearest neighbours are listed, so longer bonds may be left out.", "The remaining notes are on the crystal's structure and ground state.", "The ground state's two gaps alone don't show whether spin–orbit coupling has inverted the bands."], "caution": "Some of these results are doubtful; see the notes after them.", "structure": {"cell": {"a": 4.239, "c": 20.782}, "sites": [["Hg", "3a", 0, 0, 0], ["Cd", "3a", 0, 0, 0.4917], ["Se", "3a", 0, 0, 0.6192], ["S", "3a", 0, 0, 0.1227]], "relaxed_in": "r²SCAN+rVV10", "starting_structure": "a calculated one from the Alexandria database"}, "values": {"host_band_gap_eV": 0.69, "stable_charges": [0], "transition_levels": []}, "ground_state": {"method": "r²SCAN+rVV10", "program": "our DFT code", "energy_above_hull_meV_per_atom": 37, "magnetic_order": "none"}, "notes_on_the_results": {"notes": ["Charges from +2 to −2 were calculated, in a supercell of 48 atoms whose images lie 11.2 Å apart. There, at one mean-value k-point, away from Γ, VASP relaxed 17 defect structures with PBEsol, and then, with r²SCAN+rVV10, the best at each charge that the defect held. A relaxation stops, often at its first step in the second functional, once it is predicted to gain under 4 meV more in the first or 8 meV in the second, and that gain is counted. One that runs out of steps may have up to 50 meV left. The size correction (after Kumagai and Oba) uses a static permittivity of 13.1 to 15.6 by axis, from our DFT code's perturbation theory with r²SCAN. That functional gives this crystal a direct gap of only 0.21 eV, so the permittivity is a rough one, from a coarse k-mesh that avoids the points of high symmetry.", "VASP then ran HSE06 on one of the defect's structures and on the perfect cell, with the atoms held. Those are the states that were stable in r²SCAN or might become so, and the hybrid hasn't tested any other charge. The valence-band top is the perfect cell's highest level, moved by r²SCAN's step from its k-point to the true top, and the gap of 0.7 eV is HSE06's by our DFT code. These values leave out spin–orbit coupling, which narrows the ground state's gap by 0.08 eV.", "The defect is neutral at every Fermi level, with no level found in the gap. No positive state was found to be stable in the gap. No negative state was found to be stable in the gap.", "Counting from the valence-band top, the study from r²SCAN+rVV10's energies, in the same gap, has no level in the gap.", "At a charge of 0, it has 3 S at 2.58 Å and 1 Se at 2.67 Å, where Cd had 3 S at 2.56 Å and 1 Se at 2.65 Å.", "The remaining notes are on the crystal's structure and ground state.", "In r²SCAN+rVV10, a gap as narrow as this crystal's is often half the real one, or less."], "on_the_method": {"known_error": "This sort of defect wasn't checked systematically, but donors' levels deeper than 0.1 eV were 0.3 eV from measured ones on average, and anion vacancies' 0.5 eV."}}, "run_times": {"this_property": ["Our DFT code, r²SCAN single point, 2 runs (4 atoms): 6 s (108 k-points) and 12 s (392 k-points) on 4 vCPUs (AMD EPYC).", "Our DFT code, r²SCAN single point with band energies, 4 runs (4 atoms, 242 k-points): from 7 s (bands at 12 k-points) to 20 s (bands at 150 k-points) on 4 vCPUs (AMD EPYC), summing to 45 s.", "Our DFT code, HSE06 single point with band energies, 2 runs (4 atoms, 196 k-points): 29 s (bands at 1 k-point) and 58 s (bands at 3 k-points) on 16 vCPUs (AMD EPYC).", "Our DFT code, r²SCAN single point with band energies (4 atoms, 196 k-points, bands at 4 k-points): 8 s on 4 vCPUs (Intel Xeon Platinum 8488C).", "Our DFT code, r²SCAN DFPT permittivity and Born charges with their ground state (4 atoms, 108 k-points): 4.6 min on 4 vCPUs (Intel Xeon Platinum 8259CL).", "Our DFT code, r²SCAN DFPT Γ-point phonons with their ground state (4 atoms, 108 k-points): 3.9 min on 4 vCPUs (Intel Xeon 6975P-C).", "pydefect, finite-size charge corrections, 14 runs: 2 to 3 s each on 4 vCPUs (AMD EPYC), summing to 34 s.", "Its runs, timed or not, include those on the perfect crystal, and the semilocal search for the defect's structures."]}}